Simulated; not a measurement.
{"fragment": "CH2CH2I", "formula": "C2H4I", "covered_by": "(EtCp)*, 4 in the cell, or 2.3 a nm²", "abbreviations": {"EtCp": "ethylcyclopentadienyl, C7H9"}, "face": "Mo(110)", "about": "Part of a network of reactions for the thermal atomic layer deposition of Mo on itself. The slab was cut from the crystal at rev-vdW-DF2's lattice (a = 3.149 Å), and is 6.7 Å thick, with its lowest 50% of atoms held. In rev-vdW-DF2's tests of this slab with Cl, CO and an adatom, a finer k-mesh than the energies' moved an energy of adsorption by up to 0.03 eV (1.5%), a wider cell (where the site was the same) by 0.02 eV (0.8%), and more held layers by 0.02 eV (0.9%), where the percentages are of those energies' mean size. ", "method": "Plane-wave PAW DFT in our DFT code. rev-vdW-DF2 made the structures and vibrations, from starts that learned potentials proposed, and r²SCAN+rVV10, optB88-vdW and RPBE are single points on those structures. optB88-vdW is close kin to rev-vdW-DF2, so their agreement shows little. RPBE has no dispersion, so it binds large fragments too weakly, to the slab and to each other. A star marks what is adsorbed. Energies are electronic, with no zero-point energy unless they say so. PET-MAD ran with D3 dispersion. The slab is Mo100, with its lowest 50 atoms held, in a cell of 1.75 nm² by 25 Å, with a dipole correction. Its k-mesh is 2×2 shifted for structures and 3×3 for energies, which are extrapolated from a Gaussian smearing of 0.2 eV. Each energy had a search for lower electronic states. rev-vdW-DF2's also tested for a magnet, and the other methods have spin only where it found one. In a bond or a structure the slab's atoms are marked (s) and the layer's (l), and z is from the slab's highest atom under the layer alone. Atoms count as bonded within 1.22 times the sum of their covalent radii plus 0.1 Å, and hollows of different stacking aren't told apart. The layer's copies are spectators, and whatever the equation names is added to them. Every structure has that same count, which stay whole on the slab but are arranged anew, and its energy is taken against the layer alone, as its own search arranged it, which needn't be the lowest way. What is added can squeeze the spectators into the rest of a small cell, which can cost more than on a wide face at this coverage. Only a metal atom that is added, bare or in a complex, may bond to spectators, and not if one of its ligands is their like. Any other bond to one counts as another species, and so as another step. Whether such a layer would form, or last at a process's temperature, isn't tested here.", "the_layer_alone_in_rev-vdW-DF2": {"copies_by_their_bonds": {"C to 1 Mo; C to 2 Mo (×4)": 3, "C to 1 Mo (×2); C to 2 Mo; C to 3 Mo (×2)": 1}}, "known_errors": ["Against 9 binding energies of H, O and small molecules on Ru, Rh and Ir, derived from measurements, the mean absolute error was 0.33 eV (29% of the mean size) in rev-vdW-DF2, 0.49 (43%) in r²SCAN+rVV10, 0.33 (29%) in optB88-vdW and 0.29 (25%) in RPBE. In rev-vdW-DF2, all of them were too strong. RPBE's error is mostly that of NH₃ and two alkanes, which it binds too weakly or not at all. In rev-vdW-DF2, 7 differences between them of over 0.2 eV (0.61 on average) were 25% off, and 100% had the right sign. So rev-vdW-DF2 missed our pass mark (0.2 eV and 25%, with differences under 50% off and 85% right in sign). Trends between faces are barely tested. No measured case had a halogen, a precursor or a large ligand, or was on Mo or a compound.", "That check is of clean faces. Among spectators only two values were checked, water's binding among O on Ru and CO's barrier to burning among O on Rh (with 0.44 of a layer, against the measured 0.5), and the mean absolute error was 0.18 eV (20% of the mean size) in rev-vdW-DF2, 0.33 (37%) in r²SCAN+rVV10, 0.18 (21%) in optB88-vdW and 0.27 (30%) in RPBE. These are too few for a pass.", "A lower arrangement may exist. A fragment that is no step's reactant has seldom had such a start.", "Of 161 random states and tops on covered faces, a search twice as long from another seed found one lower by over 0.1 eV for 29 (18%), by 1.12 eV at most, and only a higher one for 25. It found one for 1 of the 2 that had none.", "In 14 random cases with no spin in the narrower cells, VASP's r²SCAN+rVV10 gave the saddles' heights over their two ends within 0.008 eV of this program's on average (1.0% of their mean size), and 0.04 eV at worst."], "search": "The learned potential PET-MAD relaxed 73 starts, and then 48 changes to the lowest. Some were set aside, as it broke up (31 starts); a spectator broke up (1 start). Another learned potential relaxed the lowest again. DFT relaxed 4 of the proposed structures.", "run_times": ["a search for a fragment's layers with the learned potential PET-MAD (244 atoms): 8,285 s on 16 vCPUs (AMD EPYC).", "anneals by molecular dynamics, and relaxations with a learned potential, and not DFT (164 atoms): 132 s on one shared H100.", "relaxations with a learned potential, and not DFT, 2 runs (164 to 171 atoms): 2 to 5 s each on one shared H100.", "rev-vdW-DF2 relaxation of a slab in our DFT code, 8 runs (164 to 171 atoms): 325 to 3,469 s each on 16 vCPUs (AMD EPYC, Intel Xeon).", "a run of our DFT code that needed more memory (164 atoms): 347 s on 16 vCPUs (AMD EPYC).", "rev-vdW-DF2 single point on a slab in our DFT code, with a search for lower electronic states (164 atoms): 299 s on 32 vCPUs (AMD EPYC).", "a search for a fragment's poses with the learned potential PET-MAD (107 atoms): 635 s on 16 vCPUs (AMD EPYC).", "a search for a fragment's poses among spectators with the learned potential PET-MAD (171 atoms): 1,252 s on 16 vCPUs (Intel Xeon).", "rev-vdW-DF2 single point on a slab in our DFT code, with a search for lower electronic states, 2 runs (164 atoms): 218 to 1,869 s each on 16 vCPUs (Intel Xeon).", "r²SCAN+rVV10 single point on a slab in our DFT code, with a search for lower electronic states (164 atoms): 633 s on 16 vCPUs (Intel Xeon).", "optB88-vdW single point on a slab in our DFT code, with a search for lower electronic states (164 atoms): 138 s on 16 vCPUs (AMD EPYC).", "RPBE single point on a slab in our DFT code, with a search for lower electronic states (164 atoms): 348 s on 16 vCPUs (Intel Xeon)."]}